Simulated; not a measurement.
{"formula": "CsHg3F9", "space_group": "P6/mmm", "property": "band gap", "method": {"name": "HSE06, without phonons or spin–orbit coupling, but for the values that name the coupling", "program": "dft", "known_error": "In our tests HSE06 closed several narrow gaps, of up to 0.3 eV, and an optical one of 0.75 eV. A zero can also be false where the real crystal has a lower symmetry."}, "notes": ["The calculation keeps the crystal's symmetry, so it could miss a gap that needs orbitals or charges to order, or atoms to pair."], "caution": "The crystal's structure or ground state is in some doubt; see the notes after the results.", "structure": {"cell": {"a": 8.21, "c": 4.295}, "sites": [["Cs", "1a", 0, 0, 0], ["Hg", "3g", 0.5, 0, 0.5], ["F", "3f", 0.5, 0, 0], ["F", "6m", 0.1953, 0.3906, 0.5]], "relaxed_in": "r²SCAN", "starting_structure": "a calculated one from the Alexandria database"}, "values": {"band_gap_eV": 0.0, "band_gap_with_spin_orbit_eV": 0.0}, "ground_state": {"method": "r²SCAN", "program": "dft", "energy_above_hull_meV_per_atom": 37, "band_gap_eV": 0.0, "band_gap_with_spin_orbit_eV": 0.0, "magnetic_order": "none"}, "notes_on_the_results": {"notes": ["When HSE06 is made self-consistent with spin–orbit coupling, there is still no gap.", "The remaining notes are on the crystal's structure and ground state.", "By the formula's charges, there are holes on its Hg or its anions, which r²SCAN may spread too far. So the real crystal may have moments or a gap, as most other salts with such holes do in our calculations."]}, "run_times": {"this_property": ["HSE06 single point with band energies (13 atoms, 112 k-points, bands at 5 k-points): 36 s on 16 vCPUs (AMD EPYC).", "r²SCAN+SOC single point with band energies (13 atoms, 128 k-points, with a search for the band edges over many further k-points): 8 s on 16 vCPUs (AMD EPYC).", "HSE06+SOC single point with band energies (13 atoms, 112 k-points, bands at 2 k-points): 4.6 min on 32 vCPUs (Intel Xeon).", "Together these used 2.7 vCPU-hours."]}}